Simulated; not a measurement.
{"series": "β-Hydride elimination from tBu in Sn(tBu)Z3, in the gas", "what_changes": "the ligand Z, which stays", "about": "These values are gathered from the members' own records, and the series may have further members that aren't given here. A pair of members is compared in the methods that have both. The methods disagree on it if two put it in opposite orders, each by more than any stated margin, and it's otherwise too close to tell if one is within that margin. Signs are counted likewise. A percentage is null where the mean size is within the margin. Agreement between methods doesn't show that they're right.", "quantities": [{"quantity": "the reaction's enthalpy at 298 K, in kJ/mol", "methods_and_checks": ["Single points, in Gaussian bases, on PBE0-D3(BJ) structures, with shared vibrational and spin–orbit terms. CCSD(T) is in a triple-zeta basis, with MP2's correction to quadruple zeta. A member may never have been made. The check that follows covers only the members that are marked as within it. On 16 measured enthalpies of reductive elimination (of H2, CH4, SiH4 or a halogen, mostly from groups 13 and 14), ωB97M-V is off by a mean of 11 kJ/mol (3.7%), and passes the marks that were set beforehand."], "members": [{"member": "SnH3(tBu) (Z = H)", "ωB97M-V": 79.8, "PBE0-D3(BJ)": 87.9, "r²SCAN-D4": 79.6, "ωB97M(2)": 83.5, "CCSD(T)": 83.3}, {"member": "SnMe3(tBu) (Z = Me)", "ωB97M-V": 84.8, "PBE0-D3(BJ)": 91.8, "r²SCAN-D4": 83.1, "ωB97M(2)": 88.1, "CCSD(T)": 88.4}, {"member": "Sn(tBu)4 (Z = tBu, tert-butyl)", "ωB97M-V": 77.9, "PBE0-D3(BJ)": 82.2, "r²SCAN-D4": 71.5, "ωB97M(2)": 79.8}, {"member": "Sn(tBu)Cl3 (Z = Cl)", "ωB97M-V": 117.4, "PBE0-D3(BJ)": 128.0, "r²SCAN-D4": 121.0, "ωB97M(2)": 122.1, "CCSD(T)": 122.1}, {"member": "Sn(tBu)(NMe2)3 (Z = NMe2, dimethylamido)", "ωB97M-V": 88.9, "PBE0-D3(BJ)": 95.9, "r²SCAN-D4": 86.5, "ωB97M(2)": 91.6, "CCSD(T)": 92.3}], "agreement": {"margin": 4.0, "all methods": {"on_each_member's_sign": {"agree": 5, "disagree": 0}, "on_each_pair's_order": {"agree": 7, "disagree": 0, "too_close_to_tell": 3}}, "PBE0-D3(BJ) against ωB97M-V": {"on_each_member's_sign": {"agree": 5, "disagree": 0}, "on_each_pair's_order": {"agree": 8, "disagree": 0, "too_close_to_tell": 2}, "mean_difference": 7.4, "mean_absolute_difference_as_percent_of_the_mean_size": 8.2, "mean_absolute_difference_in_changes_between_members_as_percent_of_their_mean_size": 15.6}, "r²SCAN-D4 against ωB97M-V": {"on_each_member's_sign": {"agree": 5, "disagree": 0}, "on_each_pair's_order": {"agree": 7, "disagree": 0, "too_close_to_tell": 3}, "mean_difference": -1.42, "mean_absolute_difference_as_percent_of_the_mean_size": 3.2, "mean_absolute_difference_in_changes_between_members_as_percent_of_their_mean_size": 25.2}, "ωB97M(2) against ωB97M-V": {"on_each_member's_sign": {"agree": 5, "disagree": 0}, "on_each_pair's_order": {"agree": 8, "disagree": 0, "too_close_to_tell": 2}, "mean_difference": 3.26, "mean_absolute_difference_as_percent_of_the_mean_size": 3.6, "mean_absolute_difference_in_changes_between_members_as_percent_of_their_mean_size": 7.5}, "CCSD(T) against ωB97M-V": {"on_each_member's_sign": {"agree": 4, "disagree": 0}, "on_each_pair's_order": {"agree": 5, "disagree": 0, "too_close_to_tell": 1}, "mean_difference": 3.8, "mean_absolute_difference_as_percent_of_the_mean_size": 4.1, "mean_absolute_difference_in_changes_between_members_as_percent_of_their_mean_size": 3.4}}}, {"quantity": "the saddle point's enthalpy over the separate reactants at 298 K, in kJ/mol", "methods_and_checks": ["Single points, in Gaussian bases, on PBE0-D3(BJ) structures, with shared vibrational and spin–orbit terms. CCSD(T) is in a triple-zeta basis, with MP2's correction to quadruple zeta. A member may never have been made. The check that follows covers only the members that are marked as within it. A check on 9 measured activation energies (of β-hydride elimination from alkyls of B, Al and Ga, and of the decay of SiH4, Si2H6 and GeH4) missed its marks, as only 5 gave a saddle in PBE0. With ωB97M-V added for such saddles, 9 of the same cases give one, and ωB97M-V is off by a mean of 10 kJ/mol (6.3%), and most on Si2H6, whose saddle lies under its products. Its changes between like molecules are 83% off, and too few are clear for a verdict."], "members": [{"member": "SnH3(tBu) (Z = H)", "ωB97M-V": 341.5, "PBE0-D3(BJ)": 328.6, "r²SCAN-D4": 319.1, "ωB97M(2)": 348.8, "CCSD(T)": 345.1}, {"member": "SnMe3(tBu) (Z = Me)", "ωB97M-V": 333.1, "PBE0-D3(BJ)": 321.3, "r²SCAN-D4": 307.2, "ωB97M(2)": 338.6, "CCSD(T)": 334.9}, {"member": "Sn(tBu)4 (Z = tBu, tert-butyl)", "ωB97M-V": 348.0, "PBE0-D3(BJ)": 328.4, "r²SCAN-D4": 313.5, "ωB97M(2)": 350.6}, {"member": "Sn(tBu)Cl3 (Z = Cl)", "ωB97M-V": 317.2, "PBE0-D3(BJ)": 309.6, "r²SCAN-D4": 300.5, "ωB97M(2)": 322.3, "CCSD(T)": 322.1}, {"member": "Sn(tBu)(NMe2)3 (Z = NMe2, dimethylamido)", "ωB97M-V": 306.7, "PBE0-D3(BJ)": 295.1, "r²SCAN-D4": 279.3, "ωB97M(2)": 308.8, "CCSD(T)": 307.8}], "agreement": {"margin": 4.0, "all methods": {"on_each_member's_sign": {"agree": 5, "disagree": 0}, "on_each_pair's_order": {"agree": 9, "disagree": 1}}, "PBE0-D3(BJ) against ωB97M-V": {"on_each_member's_sign": {"agree": 5, "disagree": 0}, "on_each_pair's_order": {"agree": 9, "disagree": 0, "too_close_to_tell": 1}, "mean_difference": -12.7, "mean_absolute_difference_as_percent_of_the_mean_size": 3.9, "mean_absolute_difference_in_changes_between_members_as_percent_of_their_mean_size": 23.7}, "r²SCAN-D4 against ωB97M-V": {"on_each_member's_sign": {"agree": 5, "disagree": 0}, "on_each_pair's_order": {"agree": 9, "disagree": 1}, "mean_difference": -25.4, "mean_absolute_difference_as_percent_of_the_mean_size": 7.7, "mean_absolute_difference_in_changes_between_members_as_percent_of_their_mean_size": 38.0}, "ωB97M(2) against ωB97M-V": {"on_each_member's_sign": {"agree": 5, "disagree": 0}, "on_each_pair's_order": {"agree": 9, "disagree": 0, "too_close_to_tell": 1}, "mean_difference": 4.52, "mean_absolute_difference_as_percent_of_the_mean_size": 1.4, "mean_absolute_difference_in_changes_between_members_as_percent_of_their_mean_size": 12.4}, "CCSD(T) against ωB97M-V": {"on_each_member's_sign": {"agree": 4, "disagree": 0}, "on_each_pair's_order": {"agree": 6, "disagree": 0}, "mean_difference": 2.85, "mean_absolute_difference_as_percent_of_the_mean_size": 0.9, "mean_absolute_difference_in_changes_between_members_as_percent_of_their_mean_size": 11.0}}}]}